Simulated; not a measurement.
{"formula": "VOF3", "space_group": "P2_1/c", "property": "Bader charges", "method": {"name": "r²SCAN+rVV10, with Bader's analysis of the density", "program": "our DFT code", "known_error": "In our tests on over 100 crystals, our DFT code's and VASP's mean charges of an element differed by 0.01 e in the median, and by about 0.3 e at most, in perchlorates, where our DFT code's match a calculation with all the electrons."}, "notes": ["Sites are numbered by element in the order of the structure's list, and are given only where an element's atoms differ by 0.05 e or more.", "A Bader charge is not an oxidation state: in a salt it's usually smaller, and in an alloy it also counts how the atoms share the space.", "Our own script averages the atoms' charges, and gives any maximum of the density on a bond between two like atoms of a non-metal or metalloid to those atoms.", "The remaining notes are on the crystal's structure and ground state.", "A crystal with this formula and space group has been made, but this one began from another, predicted structure, and needn't have the same arrangement of atoms.", "In our tests on thirteen oxides of pentavalent V, the gap in r²SCAN was from 13% narrower than the measured one to 30% wider, and more often wider."], "caution": "The crystal's structure or ground state is in some doubt; see the notes after the results.", "structure": {"cell": {"a": 4.445, "b": 4.615, "c": 12.295, "beta": 111.15}, "sites": [["V", "4e", 0.1979, 0.2038, 0.1772], ["O", "4e", 0.4583, 0.5513, 0.694], ["F", "4e", 0.067, 0.0791, 0.2975], ["F", "4e", 0.1521, 0.578, 0.4256], ["F", "4e", 0.2897, 0.0632, 0.584]], "relaxed_in": "r²SCAN+rVV10", "starting_structure": "a calculated one from the Materials Project"}, "values": {"mean_charges_e": {"V": 2.47, "O": -0.77, "F": -0.57}, "charges_of_unlike_sites_e": {"F1": -0.67, "F2": -0.51, "F3": -0.52}, "mean_basin_volumes_Å3": {"V": 6.3, "O": 12.4, "F": 13.4}}, "ground_state": {"method": "r²SCAN+rVV10", "program": "our DFT code", "energy_above_hull_meV_per_atom": 33, "magnetic_order": "none"}, "notes_on_the_results": {"notes": ["The remaining notes are on the crystal's structure and ground state.", "The crystal lies 33 meV per atom above another structure of this formula, one from our own calculations in space group P2_1/c too but with its atoms arranged differently."]}, "run_times": {"this_property": ["Our DFT code, r²SCAN+rVV10 single point with Bader charges (20 atoms, 168 k-points): 17 s on 16 vCPUs (AMD EPYC)."]}}